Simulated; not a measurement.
{"formula": "ZrTi2N4", "space_group": "Cmcm", "property": "Bader charges", "method": {"name": "r²SCAN, with Bader's analysis of the density", "program": "our DFT code", "known_error": "In our tests on over 100 crystals, our DFT code's and VASP's mean charges of an element differed by 0.01 e in the median, and by about 0.3 e at most, in perchlorates, where our DFT code's match a calculation with all the electrons."}, "notes": ["A Bader charge is not an oxidation state: in a salt it's usually smaller, and in an alloy it also counts how the atoms share the space.", "Our own script averages the atoms' charges, and gives any maximum of the density on a bond between two like atoms of a non-metal or metalloid to those atoms.", "Electrons between the atoms, as in an electride, count as an atom's unless the density has a maximum there."], "caution": "The crystal's structure or ground state is in some doubt; see the notes after the results.", "structure": {"cell": {"a": 2.979, "b": 9.775, "c": 9.973}, "sites": [["Zr", "4c", 0, 0.1143, 0.25], ["Ti", "8f", 0, 0.3679, 0.0696], ["N", "4a", 0, 0, 0], ["N", "4c", 0, 0.4573, 0.25], ["N", "8f", 0, 0.2681, 0.6177]], "relaxed_in": "r²SCAN", "starting_structure": "a calculated one from the Alexandria database"}, "values": {"mean_charges_e": {"Zr": 2.34, "Ti": 2.08, "N": -1.62}, "mean_basin_volumes_Å3": {"Zr": 10.4, "Ti": 7.2, "N": 12.0}}, "ground_state": {"method": "r²SCAN", "program": "our DFT code", "energy_above_hull_meV_per_atom": 12, "magnetic_order": "none"}, "notes_on_the_results": {"notes": ["The remaining notes are on the crystal's structure and ground state.", "The ground state's bands, in r²SCAN, touch or overlap only slightly, and that functional can close a real gap."]}, "run_times": {"this_property": ["Our DFT code, r²SCAN single point with Bader charges (14 atoms, 640 k-points): 10 s on 16 vCPUs (AMD EPYC)."]}}